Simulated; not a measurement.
{"material": "amorphous Lu₀.₇Y₀.₃O₁.₂₉N₀.₁₄ on GaN", "family": "amorphous insulators on GaN and silicon carbide", "design": {"channel": "GaN", "host": "Lu", "guest": "Y", "share": 0.3, "nitrogen": 0.1}, "what": "one cell of amorphous Lu₀.₇Y₀.₃O₁.₂₉N₀.₁₄", "formula": "Lu28Y12N6O51", "method": "Quenched from the melt with the learned potential PET-MAD, which also gave the vibrations, and relaxed with its cell in r²SCAN (our DFT code). The gap with vibrations is from one snapshot, so its difference from the gap at rest is noisy. A gap is at Γ. It passes over one filled level for every 20 anions, and up to as many empty ones that are spread over fewer than ten atoms. The optical permittivity is from r²SCAN in VASP.", "check_against_measurements": {"summary": "Barriers for holes were compared with 18 photoemission values from three groups, mostly of simple oxides on GaN. A change of insulator within one group's values was 0.63 eV off, against 1.03 eV for predicting no change, but among the metal oxides alone it was hardly better than predicting no change. Barriers for electrons failed the same check (1.6 eV off, no better than no change), and oxynitrides, the interface's own dipole and the other properties are unchecked.", "properties": {"barrier for holes": {"bar": "missed, with an error in a change of 0.63 eV, where 0.5 was allowed and predicting no change gives 1.03", "least_change_taken_as_resolved": "0.65 eV"}}, "failed": {"barrier for electrons": "an error in a change of 1.63 eV, against a bar of 0.50 and 1.60 for predicting no change"}}, "known_limit": "Against 12 measured cases on GaN and SiC, ten of this method's conduction edges were within about 0.8 eV, as often high as low. MgO's was about 3 eV too low, and that of an oxide of Al and Ti 1.5 eV too high. So a change in the barrier for electrons between insulators was no better than predicting none.", "caveats": ["By our own rule, a cell is partly crystallised if its cations' strongest Bragg peak is over half a perfect crystal's. Glassy ones have 0.15 to 0.4 of it, and some lie between.", "The hybrid's gaps of these glasses can miss those of real films by about 2 eV either way. Silica's is 9.9 eV against a measured 8.9 (Afanas'ev and Stesmans, 2000), and MgO's barriers on GaN are 2.3 eV for holes and 0.1 for electrons, against a measured 1.2 and 2.8 (Supardan and colleagues, 2019)."], "quench_ps": 13.8, "partly_crystallised": false, "density_g_cm3": 7.683, "optical_permittivity_zz": 3.849, "gap_ev": {"r2scan": 2.896, "hse06": 3.746, "dielectric_dependent_pbe0": 4.545, "dielectric_dependent_pbe0_with_vibrations": 4.354}, "cations": {"Lu": {"anions_around": 5.536, "median_bond_angstrom": 2.223}, "Y": {"anions_around": 5.833, "median_bond_angstrom": 2.274}}, "largest_force_left_ev_angstrom": 0.038, "structure_from_learned_potential": {"lattice_angstrom": [[11.351, 0.0, 0.0], [0.0, 11.351, 0.0], [0.0, 0.0, 11.351]], "sites_fractional": [["Lu", 0.278, 0.3987, 0.0134], ["O", 0.6722, 0.4689, 0.4996], ["Lu", 0.4928, 0.3029, 0.8722], ["O", 0.2802, 0.3116, 0.3101], ["O", 0.5652, 0.2384, 0.2116], ["O", 0.4949, 0.5106, 0.2635], ["Lu", 0.4572, 0.8311, 0.3607], ["Lu", 0.4095, 0.6494, 0.8131], ["Lu", 0.9828, 0.1288, 0.8083], ["Lu", 0.1147, 0.3778, 0.2372], ["Lu", 0.9524, 0.5434, 0.4455], ["Lu", 0.6513, 0.0502, 0.8838], ["Lu", 0.9592, 0.0966, 0.3167], ["O", 0.2781, 0.7328, 0.9301], ["O", 0.1377, 0.7739, 0.1728], ["O", 0.4277, 0.353, 0.5246], ["Y", 0.6712, 0.8318, 0.1132], ["O", 0.5555, 0.9752, 0.0428], ["Lu", 0.4109, 0.9937, 0.7079], ["O", 0.8377, 0.6807, 0.3811], ["O", 0.6643, 0.6369, 0.1302], ["N", 0.2433, 0.8569, 0.4151], ["O", 0.2989, 0.0228, 0.0941], ["O", 0.6566, 0.9951, 0.5095], ["Y", 0.3936, 0.866, 0.0151], ["N", 0.0221, 0.7547, 0.9014], ["Lu", 0.1345, 0.9784, 0.5336], ["Y", 0.8173, 0.0331, 0.6067], ["O", 0.7894, 0.1649, 0.2657], ["Lu", 0.9435, 0.7035, 0.7288], ["O", 0.9144, 0.9487, 0.4285], ["N", 0.4147, 0.7616, 0.1884], ["O", 0.2952, 0.2921, 0.8355], ["O", 0.7671, 0.8966, 0.9504], ["O", 0.998, 0.5269, 0.0979], ["Lu", 0.7252, 0.2851, 0.117], ["O", 0.7963, 0.6226, 0.8387], ["O", 0.3227, 0.5586, 0.6708], ["N", 0.9311, 0.5229, 0.6323], ["Y", 0.2583, 0.6622, 0.2816], ["Lu", 0.7327, 0.5104, 0.6916], ["O", 0.0878, 0.8196, 0.653], ["Y", 0.2308, 0.7118, 0.5589], ["O", 0.6161, 0.2081, 0.9815], ["Lu", 0.7329, 0.8203, 0.4678], ["O", 0.2387, 0.5192, 0.153], ["O", 0.0122, 0.9736, 0.1932], ["Lu", 0.0023, 0.3865, 0.962], ["O", 0.0972, 0.6434, 0.3991], ["O", 0.8672, 0.7699, 0.1339], ["Y", 0.6713, 0.7742, 0.8048], ["O", 0.5186, 0.1552, 0.7493], ["O", 0.3141, 0.9905, 0.8633], ["O", 0.5738, 0.6309, 0.703], ["O", 0.138, 0.1, 0.3833], ["O", 0.5868, 0.7091, 0.4514], ["O", 0.3665, 0.6472, 0.4413], ["Lu", 0.6231, 0.0726, 0.3412], ["O", 0.3321, 0.8074, 0.7012], ["O", 0.4428, 0.0224, 0.3013], ["O", 0.2841, 0.0732, 0.5907], ["N", 0.1157, 0.2795, 0.0697], ["Lu", 0.1757, 0.8563, 0.8215], ["O", 0.1582, 0.3339, 0.5712], ["Lu", 0.4844, 0.6024, 0.0969], ["Lu", 0.1275, 0.6491, 0.0228], ["Y", 0.6688, 0.5812, 0.3213], ["O", 0.61, 0.3843, 0.7438], ["Lu", 0.7699, 0.3172, 0.393], ["Y", 0.2028, 0.4162, 0.733], ["O", 0.0231, 0.3057, 0.7899], ["Lu", 0.4662, 0.1164, 0.1233], ["O", 0.81, 0.0865, 0.7918], ["Lu", 0.5884, 0.2601, 0.6078], ["O", 0.0049, 0.0979, 0.6296], ["Lu", 0.4825, 0.5506, 0.5489], ["Y", 0.2164, 0.9658, 0.255], ["O", 0.5715, 0.9257, 0.7716], ["Lu", 0.2291, 0.1372, 0.9633], ["N", 0.9676, 0.3537, 0.3872], ["O", 0.8044, 0.8168, 0.6532], ["O", 0.5317, 0.7333, 0.9484], ["O", 0.7446, 0.4245, 0.2437], ["O", 0.8177, 0.3936, 0.9944], ["O", 0.077, 0.0107, 0.9111], ["Y", 0.9725, 0.3093, 0.5926], ["O", 0.5979, 0.2348, 0.426], ["O", 0.3789, 0.2435, 0.0295], ["O", 0.7895, 0.2295, 0.5706], ["Lu", 0.9493, 0.8912, 0.0119], ["Lu", 0.269, 0.229, 0.4817], ["Lu", 0.4653, 0.3436, 0.3292], ["O", 0.4322, 0.4923, 0.9437], ["Y", 0.9788, 0.7935, 0.2903], ["O", 0.6569, 0.8835, 0.2962], ["O", 0.153, 0.4956, 0.9048], ["Y", 0.8263, 0.5862, 0.0351]]}, "structure_after_r2scan": {"lattice_angstrom": [[11.503, -0.316, 0.277], [-0.316, 11.378, 0.304], [0.277, 0.304, 11.363]], "sites_fractional": [["Lu", 0.2633, 0.385, 0.0416], ["O", 0.6636, 0.4612, 0.5115], ["Lu", 0.4851, 0.3073, 0.8858], ["O", 0.2978, 0.2828, 0.356], ["O", 0.5606, 0.2215, 0.2245], ["O", 0.5, 0.507, 0.3084], ["Lu", 0.4943, 0.8133, 0.3459], ["Lu", 0.4011, 0.639, 0.8222], ["Lu", 0.0167, 0.1434, 0.7715], ["Lu", 0.1467, 0.3833, 0.3062], ["Lu", 0.9723, 0.5618, 0.439], ["Lu", 0.6545, 0.0625, 0.8849], ["Lu", 0.9928, 0.1288, 0.2329], ["O", 0.2691, 0.7368, 0.9169], ["O", 0.1311, 0.7492, 0.1572], ["O", 0.4315, 0.355, 0.5477], ["Y", 0.6512, 0.8179, 0.0921], ["O", 0.5445, 0.9714, 0.0279], ["Lu", 0.4258, 0.0013, 0.7033], ["O", 0.8583, 0.6772, 0.3507], ["O", 0.6528, 0.6183, 0.1239], ["N", 0.2019, 0.8479, 0.3983], ["O", 0.2972, 0.0098, 0.1223], ["O", 0.6922, 0.9841, 0.488], ["Y", 0.3783, 0.8554, 0.0215], ["N", 0.0145, 0.7663, 0.8854], ["Lu", 0.0577, 0.9494, 0.4927], ["Y", 0.7913, 0.0356, 0.6335], ["O", 0.8071, 0.1745, 0.2574], ["Lu", 0.9363, 0.7143, 0.7186], ["O", 0.9237, 0.9181, 0.3806], ["N", 0.4334, 0.7487, 0.1833], ["O", 0.2773, 0.2796, 0.8537], ["O", 0.7362, 0.8905, 0.923], ["O", 0.9724, 0.5448, 0.0806], ["Lu", 0.7177, 0.2865, 0.1251], ["O", 0.7756, 0.6438, 0.8227], ["O", 0.3099, 0.5602, 0.6745], ["N", 0.921, 0.543, 0.6267], ["Y", 0.2502, 0.6856, 0.284], ["Lu", 0.7154, 0.5315, 0.6832], ["O", 0.0919, 0.8172, 0.6424], ["Y", 0.245, 0.7289, 0.5653], ["O", 0.607, 0.2093, 0.9906], ["Lu", 0.7634, 0.822, 0.4459], ["O", 0.2729, 0.5045, 0.18], ["O", 0.9831, 0.9906, 0.1192], ["Lu", 0.9913, 0.3818, 0.9994], ["O", 0.15, 0.5553, 0.3991], ["O", 0.8451, 0.7796, 0.092], ["Y", 0.6538, 0.7867, 0.7843], ["O", 0.5139, 0.1684, 0.7628], ["O", 0.3239, 0.9915, 0.8695], ["O", 0.5579, 0.6365, 0.6926], ["O", 0.112, 0.0971, 0.3679], ["O", 0.6119, 0.6983, 0.4423], ["O", 0.3788, 0.6816, 0.4426], ["Lu", 0.6423, 0.0673, 0.3353], ["O", 0.3435, 0.8217, 0.695], ["O", 0.4667, 0.0022, 0.3069], ["O", 0.3269, 0.0654, 0.5617], ["N", 0.0952, 0.2813, 0.1309], ["Lu", 0.1772, 0.8655, 0.8061], ["O", 0.131, 0.2854, 0.6286], ["Lu", 0.4662, 0.5741, 0.1297], ["Lu", 0.1104, 0.6553, 0.0043], ["Y", 0.6879, 0.5738, 0.3178], ["O", 0.616, 0.3938, 0.7643], ["Lu", 0.7886, 0.3027, 0.4004], ["Y", 0.1901, 0.4116, 0.7593], ["O", 0.0055, 0.324, 0.8182], ["Lu", 0.4714, 0.1086, 0.1199], ["O", 0.844, 0.0823, 0.8281], ["Lu", 0.5943, 0.2828, 0.6184], ["O", 0.98, 0.0654, 0.6146], ["Lu", 0.4792, 0.5591, 0.5346], ["Y", 0.2756, 0.0163, 0.3239], ["O", 0.6108, 0.9673, 0.7308], ["Lu", 0.2324, 0.1125, 0.9748], ["N", 0.9665, 0.375, 0.4153], ["O", 0.8109, 0.8261, 0.6358], ["O", 0.5162, 0.7449, 0.9286], ["O", 0.7239, 0.4034, 0.2628], ["O", 0.8078, 0.4005, 0.0005], ["O", 0.0919, 0.0215, 0.8791], ["Y", 0.9475, 0.3468, 0.6191], ["O", 0.6086, 0.2155, 0.4456], ["O", 0.3697, 0.2358, 0.0454], ["O", 0.7841, 0.2389, 0.5988], ["Lu", 0.9204, 0.9159, 0.9576], ["Lu", 0.2802, 0.2352, 0.5373], ["Lu", 0.4869, 0.3269, 0.3545], ["O", 0.4217, 0.4865, 0.9549], ["Y", 0.9687, 0.8168, 0.2252], ["O", 0.6707, 0.8812, 0.2733], ["O", 0.1536, 0.4855, 0.9296], ["Y", 0.8134, 0.5972, 0.0098]]}, "run_times": ["r²SCAN and HSE06 on the channel's crystal in our DFT code (4 atoms): 11 s on 16 vCPUs (Intel Xeon).", "melt, quench and vibrations of the glass with PET-MAD, 6 runs (97 atoms): 1,347 to 1,767 s each on 4 vCPUs (AMD EPYC).", "r²SCAN relaxation of the glass in our DFT code, 6 runs (97 atoms): 278 to 1,347 s each on 16 vCPUs (Intel Xeon).", "levels of the glass in our DFT code, once with HSE06 and twice with dielectric-dependent PBE0, 6 runs (97 atoms): 680 to 1,071 s each on 16 vCPUs (Intel Xeon).", "melt and quench of the insulator on the channel with PET-MAD, 10 runs (281 atoms): 1,220 to 1,820 s each on 16 vCPUs (AMD EPYC).", "r²SCAN relaxation of the stack in our DFT code, 10 runs (371 atoms): 528 to 1,780 s each on 16 vCPUs (Intel Xeon)."]}